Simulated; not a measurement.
{"formula": "SrCu7Zn5", "space_group": "Imm2", "property": "orbital make-up of the electronic states", "method": {"name": "r²SCAN, with Löwdin's projections of the states", "program": "our DFT code", "known_error": "In our tests on 61 crystals, our DFT code and VASP agreed within 0.05 eV on a centre and 1 point on a share nine times in ten, but another choice of orbitals often changes a share by 10 to 60% of itself, and typically moves a centre by 0.1 eV, or by 0.3 for an early metal's d and 0.7 for a metal's p."}, "notes": ["Our DFT code projects the states on free atoms' orbitals, made orthogonal by Löwdin's method, and our own script averages over energy, so counts and shares are approximate.", "A shell's centre is the mean energy of the middle 80% of its filled states, over all its element's atoms, and its marks are the means around their 10% and 90% points. Its count includes its share of the bonds, so a formally empty shell has one too.", "In our tests against measurement (in arXiv:1505.05245 and arXiv:2007.11150), r²SCAN put the d states of Zn and Cd 1.6 to 3.2 eV too high.", "Energies are from the Fermi level, and states are counted down to −12 eV, or −17 for Zn 3d. A shell may have gaps between its marks, so its centre is a mean and needn't be a level. Weight in a distant band can pull a mark far out, and the centre too.", "Densities of states are of both spins, and are converged to about 5%, except beside narrow peaks and in dips. Those at the Fermi level are averaged over about 0.1 eV, so beside a steep edge they take in its tail.", "The empty d shell of Sr is projected on for the shares, and not for the counts.", "The d shell of Sr is wide enough to take in part of the neighbours' states, so its weight at the Fermi level can be too high."], "caution": "Some of these results are doubtful; see the notes after them.", "structure": {"cell": {"a": 4.865, "b": 8.803, "c": 8.758}, "sites": [["Sr", "2a", 0, 0, 0], ["Cu", "2a", 0, 0, 0.3611], ["Cu", "2a", 0, 0, 0.644], ["Cu", "2b", 0, 0.5, 0.2584], ["Cu", "4d", 0, 0.2538, 0.5047], ["Cu", "4d", 0, 0.358, 0.0057], ["Zn", "2b", 0, 0.5, 0.7472], ["Zn", "8e", 0.2489, 0.2532, 0.2547]], "relaxed_in": "r²SCAN", "starting_structure": "a guess, made by putting other elements into a known structure and scaling its cell"}, "values": {"filled_shells": {"Cu 3d": {"electrons_per_atom": 9.8, "centre_eV": -3.06, "lower_mark_eV": -4.1, "upper_mark_eV": -2.2}, "Zn 3d": {"electrons_per_atom": 10.0, "centre_eV": -7.7, "lower_mark_eV": -8.3, "upper_mark_eV": -7.2}}, "states_at_the_fermi_level_per_eV_per_atom": 0.31, "mean_states_per_eV_per_atom_in_ranges_from_the_fermi_level": {"−1.5 to 0 eV": 0.33, "−0.3 to 0 eV": 0.36, "0 to 0.3 eV": 0.29, "0 to 1.5 eV": 0.32}, "shares_at_the_fermi_level_percent": {"Sr 4d": 16, "Cu 3d": 14, "Zn 3d": 1, "the rest": 69}, "states_at_the_fermi_level_per_eV_per_atom_of_its_element": {"Sr 4d": 0.65, "Cu 3d": 0.082, "Zn 3d": 0.009}}, "ground_state": {"method": "r²SCAN", "program": "our DFT code", "energy_above_hull_meV_per_atom": 71, "magnetic_order": "none"}, "notes_on_the_results": {"notes": ["Within 1.5 eV of the Fermi level the density of states, per eV and atom and averaged over about 0.1 eV, is highest (0.44) at the lower end of that range. Within 1.5 eV of the Fermi level it is lowest (0.28) at +1.25 eV.", "The rest of the states lies in shells that aren't named, such as most elements' outer s, or in no orbital, as between the atoms. At the Fermi level it is so large that the named shells are a poor description. Most metals' empty p shells aren't projected on, so their neighbours' counts and shares take in part of that weight."]}, "run_times": {"this_property": ["Our DFT code, r²SCAN single point with density of states, 2 runs (13 atoms, 8×8×8 k-mesh, 16×16×16 k-mesh for the density of states): 1.8 to 2.9 min each on 16 vCPUs.", "Of these, the runs added for the analysis of the shells (methods run: r²SCAN) used 29 vCPU-minutes.", "Of these, the runs added for the analysis of the Fermi level (methods run: r²SCAN) used 47 vCPU-minutes.", "A calculation may also rest on runs that weren't added for it."]}}